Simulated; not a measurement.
{"material": "amorphous SiO₂/largely crystalline HfO₂ with an oxide layer of 75% Ba and 25% Yb", "family": "dipole layers between amorphous silica and largely crystalline hafnia", "design": {"dopant": "Yb", "codopant": "Ba", "share": 75}, "added_cations_1e14_per_cm2": {"Ba": 5.44, "Yb": 1.81}, "method": "Learned potentials made this structure. NEP89 quenched the two films, and PET-MAD relaxed them, and then, with every mass set to 25 u, melted the middle of the stack at 5000 K, held it at 3200 K for 4.5 ps, cooled it to 1400 K in 9 ps and then to 100 K, and relaxed it. r²SCAN in VASP at 420 eV (PAW, Γ point, dipole correction) then relaxed it for up to 12 steps, towards 0.12 eV/Å. Atoms tagged 0 stayed where the potentials put them, and those tagged 2 moved as one body. A threshold shift is the vacuum step of a blank, which is the same stack with a layer of HfO₂, less this stack's. The learned potential is poor for open 4f shells, so it melted Lu in place of Yb, and only the DFT relaxation tells the two apart. There Yb is trivalent, with its 4f electrons held in the core, so their levels are left out of the gap. Our DFT code has no PAW file of Eu, Gd or Yb with 4f in the core, so VASP calculated these cells. The undoped ones are our DFT code's.", "check_against_measurements": "This method missed its check: for six elements, differences between mean shifts were 0.32 V off, where 0.25 was allowed and predicting no change gives 0.44. That supports a large change's direction, and not its size. The other quantities are unchecked. No measured shift was compared for Ba. No measured shift was compared for Yb.", "limits": "There is no silicon channel, gate metal or fixed charge, and the layer was put at the interface by hand. The potentials have no explicit long-range electrostatics. PET-MAD's energies favour large dipoles more than r²SCAN's do, so it probably exaggerates differences between layers. The slab's free faces can set its gap. The melt's height is fixed by an assumed volume for each oxide, which the added thickness mostly repeats.", "note": "This is one small glass. Its step scatters from glass to glass by 0.6 to 1.2 V, depending on the layer, so only the mean of many is a prediction. A state's shares are of its weight inside VASP's PAW spheres, and another division would give other shares.", "zero_of_the_shifts": "The blank only adds HfO₂ to HfO₂, which should shift nothing, yet its vacuum step lies 0.26 ± 0.05 V from that of the stack with no layer, for an unknown cause. So the zero of these shifts is unsure by about that much, and those from the blank were mostly more negative than the measured ones.", "threshold_shift_of_all_cells_V": {"mean": -1.179, "standard_error": 0.086, "cells": 127, "mean_from_the_stack_with_no_layer": -0.911}, "r2SCAN": {"vacuum_step_hafnia_less_silica_eV": 0.577, "slab_gap_eV": 3.451, "highest_filled_state_shares": {"Si": 0.0, "O": 0.93, "Hf": 0.06, "Ba": 0.0, "Yb": 0.01}, "lowest_empty_state_shares": {"Si": 0.19, "O": 0.49, "Hf": 0.01, "Ba": 0.26, "Yb": 0.06}, "threshold_shift_V": -2.056, "largest_force_left_eV_per_angstrom": 0.198, "dopants": {"Ba": {"effective_coordination_number": 4.8, "oxygen_bond_angstrom": 2.681, "share_of_its_oxygens_on_Si": 0.74, "share_of_its_oxygens_on_Hf": 0.37}, "Yb": {"effective_coordination_number": 5.09, "oxygen_bond_angstrom": 2.223, "share_of_its_oxygens_on_Si": 0.73, "share_of_its_oxygens_on_Hf": 0.55}}, "Si_O_Si_bridges": 39, "oxygens_on_one_Si": 18, "O_O_bonds": 0}, "structure_from_the_learned_potentials": {"cell_angstrom": [10.5, 10.5, 30.0], "elements": "Si O Si O O O O O O Si O O Si O O O Si O O O Si O O O Si O O O O O Si O Si Si Si Si Si Si O O O O O Si Si O O O Si O O Si O Si Si O O Si O Si O O O O Si O O O O O Si O O Hf O O O O O O O O Hf Hf O Hf O O Hf O O O O O O O O O Hf Hf Hf Hf Hf Hf Hf O Hf O O O O O Hf Hf Hf Hf O O O Hf O O O Hf O O O Hf O O O O O Hf Hf O O O O Hf O Hf O O Ba Yb Ba Ba Yb O O O O Ba O O Ba O O O Ba", "tags": "00101001100001000111111100000101000011100011011011010110011001000110111021122122111211212121211222121211122111121121221122221122221212211212122111111111111111111", "positions_angstrom": [[4.132, 8.754, 6.17], [2.688, 8.373, 5.469], [9.566, 8.595, 15.843], [7.721, 10.191, 6.532], [8.627, 0.461, 11.664], [3.812, 10.216, 6.778], [1.936, 1.716, 6.289], [3.872, 3.183, 10.325], [4.036, 6.006, 12.382], [5.612, 3.394, 6.882], [0.353, 2.418, 8.379], [10.269, 0.332, 6.885], [8.254, 7.881, 8.706], [9.384, 2.839, 10.584], [8.756, 3.938, 8.141], [3.432, 5.638, 8.589], [9.342, 2.672, 8.972], [1.897, 1.746, 10.953], [1.345, 1.727, 16.669], [6.364, 3.121, 11.041], [4.856, 6.741, 11.074], [5.456, 5.437, 10.289], [8.053, 2.759, 12.931], [1.445, 6.359, 10.262], [0.407, 1.832, 6.84], [3.043, 1.366, 8.558], [9.001, 9.326, 8.689], [4.945, 4.82, 6.459], [0.233, 7.231, 5.79], [0.276, 7.503, 16.201], [9.237, 6.753, 6.229], [3.725, 7.559, 10.159], [8.638, 3.799, 6.514], [2.546, 6.866, 9.214], [3.883, 5.871, 7.034], [1.753, 7.31, 6.316], [1.2, 0.035, 16.756], [6.466, 3.124, 12.678], [3.586, 4.776, 14.701], [9.83, 2.774, 6.013], [2.514, 5.866, 6.138], [5.71, 3.415, 8.487], [0.119, 1.99, 12.75], [1.501, 1.096, 12.43], [7.04, 8.724, 6.313], [5.433, 6.75, 14.584], [4.233, 0.482, 10.817], [8.46, 1.379, 8.494], [5.345, 3.849, 9.999], [8.918, 8.137, 14.439], [4.424, 7.41, 7.059], [10.422, 6.041, 16.857], [5.634, 8.903, 5.508], [4.768, 5.485, 13.852], [9.133, 1.925, 11.974], [9.16, 6.843, 7.852], [8.917, 5.226, 5.801], [3.329, 1.586, 10.146], [8.039, 7.618, 10.233], [3.354, 1.25, 6.99], [6.888, 8.104, 7.834], [10.395, 6.254, 18.476], [7.098, 3.296, 6.217], [4.581, 2.198, 6.478], [8.854, 0.055, 7.644], [1.3, 10.034, 12.431], [5.41, 2.044, 13.244], [1.863, 7.658, 7.936], [6.048, 4.534, 13.35], [5.694, 7.928, 11.681], [4.233, 1.443, 14.205], [8.114, 7.74, 5.566], [9.091, 1.58, 24.477], [6.657, 1.575, 19.269], [10.484, 5.066, 20.679], [6.282, 1.578, 24.527], [9.092, 5.083, 24.475], [8.203, 10.421, 18.842], [1.352, 3.329, 22.716], [3.847, 8.579, 24.478], [3.145, 8.662, 20.804], [10.455, 8.473, 20.334], [4.658, 0.178, 16.827], [10.386, 10.327, 24.104], [5.474, 7.299, 19.319], [4.133, 3.37, 20.358], [3.842, 1.585, 24.473], [6.162, 5.648, 17.194], [7.72, 1.58, 23.004], [2.773, 3.422, 18.642], [3.883, 6.828, 22.518], [8.298, 8.396, 16.87], [9.098, 8.581, 24.478], [8.014, 3.284, 18.817], [10.496, 1.436, 20.467], [3.839, 5.083, 24.479], [6.281, 5.078, 24.528], [3.877, 3.336, 22.518], [6.578, 5.187, 19.117], [5.136, 6.829, 24.104], [6.985, 8.664, 18.676], [2.471, 5.08, 23.002], [9.303, 3.296, 20.402], [9.327, 6.83, 20.355], [3.905, 6.794, 20.387], [6.602, 3.33, 22.715], [10.389, 6.829, 24.1], [7.94, 5.012, 20.83], [7.973, 1.645, 20.896], [5.206, 1.676, 20.754], [0.215, 3.27, 18.79], [9.128, 3.328, 22.521], [1.378, 5.003, 19.208], [1.489, 1.662, 19.091], [7.719, 5.08, 23.004], [4.035, 10.475, 20.394], [9.131, 10.328, 22.52], [1.033, 5.08, 24.525], [5.767, 10.068, 19.565], [9.431, 10.15, 20.398], [1.032, 1.578, 24.531], [6.288, 8.581, 24.53], [6.606, 10.328, 22.712], [5.132, 3.33, 24.102], [2.651, 4.972, 20.877], [5.531, 3.338, 18.904], [6.607, 6.831, 22.717], [5.139, 10.328, 24.102], [1.355, 10.33, 22.716], [3.882, 10.326, 22.521], [2.742, 6.45, 18.81], [9.132, 6.831, 22.518], [4.669, 10.442, 14.602], [2.474, 8.581, 23.004], [2.468, 1.58, 23.005], [2.655, 1.622, 20.8], [7.926, 8.59, 20.82], [1.358, 6.831, 22.71], [6.266, 1.196, 17.291], [10.382, 3.328, 24.104], [7.927, 6.813, 18.913], [7.724, 8.58, 23.005], [1.039, 8.578, 24.527], [3.465, 0.626, 18.508], [9.652, 8.5, 12.055], [7.296, 6.705, 15.841], [3.612, 8.926, 12.912], [3.676, 7.216, 16.691], [2.706, 3.472, 16.437], [5.569, 8.923, 17.079], [10.352, 10.055, 15.89], [5.157, 5.122, 20.598], [1.223, 5.021, 16.744], [1.786, 4.428, 11.66], [4.088, 2.084, 15.673], [2.566, 9.799, 16.313], [9.029, 2.672, 16.64], [0.745, 10.446, 18.332], [2.756, 1.571, 13.416], [9.076, 5.418, 16.194], [6.517, 10.003, 10.409]]}, "structure_after_r2SCAN": {"cell_angstrom": [10.5, 10.5, 30.0], "elements": "Si O Si O O O O O O Si O O Si O O O Si O O O Si O O O Si O O O O O Si O Si Si Si Si Si Si O O O O O Si Si O O O Si O O Si O Si Si O O Si O Si O O O O Si O O O O O Si O O Hf O O O O O O O O Hf Hf O Hf O O Hf O O O O O O O O O Hf Hf Hf Hf Hf Hf Hf O Hf O O O O O Hf Hf Hf Hf O O O Hf O O O Hf O O O Hf O O O O O Hf Hf O O O O Hf O Hf O O Ba Yb Ba Ba Yb O O O O Ba O O Ba O O O Ba", "tags": "00101001100001000111111100000101000011100011011011010110011001000110111021122122111211212121211222121211122111121121221122221122221212211212122111111111111111111", "positions_angstrom": [[4.132, 8.754, 6.17], [2.688, 8.373, 5.469], [9.434, 8.73, 15.424], [7.721, 10.191, 6.532], [8.673, 0.501, 11.614], [3.812, 10.216, 6.778], [1.936, 1.716, 6.289], [3.903, 3.255, 10.316], [4.048, 5.976, 12.11], [5.612, 3.394, 6.882], [0.353, 2.418, 8.379], [10.269, 0.332, 6.885], [8.254, 7.881, 8.706], [9.361, 2.879, 10.568], [8.756, 3.938, 8.141], [3.432, 5.638, 8.589], [9.342, 2.672, 8.972], [1.865, 1.844, 10.866], [1.182, 1.825, 16.149], [6.431, 3.247, 10.984], [4.9, 6.812, 10.913], [5.554, 5.538, 10.114], [8.056, 2.8, 12.921], [1.476, 6.412, 10.309], [0.407, 1.832, 6.84], [3.043, 1.366, 8.558], [9.001, 9.326, 8.689], [4.945, 4.82, 6.459], [0.233, 7.231, 5.79], [0.146, 7.581, 15.618], [9.237, 6.753, 6.229], [3.766, 7.636, 10.018], [8.638, 3.799, 6.514], [2.546, 6.866, 9.214], [3.883, 5.871, 7.034], [1.753, 7.31, 6.316], [1.09, 0.139, 16.237], [6.494, 3.234, 12.612], [3.459, 4.741, 14.284], [9.83, 2.774, 6.013], [2.514, 5.866, 6.138], [5.71, 3.415, 8.487], [0.119, 2.069, 12.715], [1.484, 1.174, 12.338], [7.04, 8.724, 6.313], [5.172, 6.888, 14.292], [4.224, 0.562, 10.824], [8.46, 1.379, 8.494], [5.367, 3.936, 9.966], [8.613, 8.309, 14.094], [4.424, 7.41, 7.059], [10.222, 6.142, 16.315], [5.634, 8.903, 5.508], [4.705, 5.526, 13.607], [9.141, 1.969, 11.952], [9.16, 6.843, 7.852], [8.917, 5.226, 5.801], [3.332, 1.666, 10.135], [8.048, 7.595, 10.225], [3.354, 1.25, 6.99], [6.888, 8.104, 7.834], [10.173, 6.371, 17.935], [7.098, 3.296, 6.217], [4.581, 2.198, 6.478], [8.854, 0.055, 7.644], [1.301, 10.115, 12.311], [5.393, 2.187, 13.117], [1.863, 7.658, 7.936], [6.088, 4.655, 13.277], [5.696, 7.979, 11.605], [4.213, 1.531, 14.022], [8.114, 7.74, 5.566], [8.862, 1.708, 23.925], [6.471, 1.72, 18.767], [10.252, 5.2, 20.15], [6.052, 1.705, 23.976], [8.862, 5.21, 23.923], [7.954, 10.586, 18.412], [1.122, 3.456, 22.164], [3.618, 8.706, 23.926], [2.919, 8.804, 20.265], [10.185, 8.579, 19.808], [4.674, 0.236, 16.557], [10.157, 10.454, 23.552], [5.184, 7.564, 18.803], [3.906, 3.479, 19.849], [3.613, 1.712, 23.921], [5.912, 5.68, 16.705], [7.49, 1.707, 22.452], [2.538, 3.542, 18.165], [3.654, 6.956, 21.967], [8.319, 8.572, 16.592], [8.868, 8.708, 23.926], [7.778, 3.447, 18.308], [10.275, 1.549, 19.932], [3.61, 5.21, 23.927], [6.052, 5.206, 23.977], [3.647, 3.463, 21.966], [6.378, 5.204, 18.579], [4.907, 6.957, 23.552], [6.826, 8.795, 18.234], [2.241, 5.208, 22.45], [9.092, 3.43, 19.881], [9.087, 6.926, 19.808], [3.685, 6.934, 19.862], [6.373, 3.457, 22.163], [10.159, 6.957, 23.548], [7.724, 5.136, 20.297], [7.759, 1.81, 20.366], [4.999, 1.744, 20.223], [-0.016, 3.39, 18.277], [8.899, 3.456, 21.969], [1.15, 5.119, 18.703], [1.258, 1.766, 18.563], [7.489, 5.207, 22.452], [3.787, 10.618, 19.855], [8.902, 10.455, 21.968], [0.803, 5.207, 23.974], [5.396, 10.277, 18.678], [9.23, 10.283, 19.904], [0.802, 1.706, 23.98], [6.059, 8.708, 23.978], [6.376, 10.456, 22.16], [4.902, 3.457, 23.55], [2.428, 5.074, 20.346], [5.294, 3.401, 18.397], [6.378, 6.958, 22.166], [4.91, 10.455, 23.55], [1.126, 10.457, 22.164], [3.652, 10.454, 21.969], [2.479, 6.576, 18.326], [8.902, 6.958, 21.966], [4.678, 10.527, 14.33], [2.245, 8.708, 22.452], [2.238, 1.707, 22.453], [2.433, 1.728, 20.272], [7.663, 8.726, 20.268], [1.128, 6.959, 22.158], [6.258, 1.354, 16.744], [10.153, 3.456, 23.552], [7.646, 6.89, 18.374], [7.494, 8.707, 22.453], [0.809, 8.705, 23.975], [3.192, 0.784, 18.009], [9.765, 8.519, 11.882], [7.033, 7.022, 15.548], [3.536, 8.926, 12.852], [3.472, 7.373, 16.312], [2.536, 3.524, 16.0], [5.636, 8.9, 16.461], [10.267, 10.152, 15.336], [4.921, 5.249, 19.992], [1.001, 5.096, 16.2], [1.844, 4.469, 11.793], [4.028, 2.126, 15.498], [2.458, 9.881, 15.818], [8.75, 2.778, 16.089], [0.566, 10.552, 17.797], [2.731, 1.724, 13.276], [8.838, 5.597, 15.672], [6.517, 10.062, 10.519]]}, "run_times": ["melt and quench of 2 cells with the learned potential PET-MAD, 64 runs (161 atoms): 2,278 to 5,481 s each on 4 vCPUs (AMD EPYC, Intel Xeon).", "r²SCAN relaxation in VASP, 127 runs (161 atoms): 1,347 to 9,140 s each on 16 vCPUs (AMD EPYC, Intel Xeon).", "HSE06 single point in VASP, 4 runs (161 atoms): 1,898 to 2,344 s each on 16 vCPUs (AMD EPYC)."]}